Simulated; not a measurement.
{"formula": "Gd4Mo4O11", "space_group": "Pbam", "property": "effective masses", "method": {"name": "r²SCAN+U without spin–orbit coupling or phonons, as the bare bands' conductivity masses, averaged over each edge's carriers at 300 K", "program": "The DFT code and BoltzTraP2 26.3.1"}, "notes": ["A carrier's mass is the harmonic mean over directions.", "The distance to the next band is the least at one k-point, among the states within 0.1 eV of the edge.", "Spin–orbit coupling on its heavy atoms can change the masses markedly.", "The moments are held in their order, which a real crystal may have lost at 300 K. Another order, even of nearly the same energy, can halve or double a heavy mass.", "Values are capped at 50 mₑ. A heavier mass is only rough, and the interpolation's noise can make it far too light.", "These masses can depend strongly on the U, and with the same U two codes differed by a quarter in one of our tests. Real carriers in such a crystal may hop as small polarons, which are left out.", "Coordinates of k are in the reciprocal axes of the conventional cell.", "The remaining notes are on the crystal's structure and ground state.", "The gap in r²SCAN+U may be too narrow, but a U on Mo or W can also open a gap in a crystal that is really a metal.", "r²SCAN+U can choose the wrong magnetic order, or give one to a crystal that really has none."], "caution": "Some of these results are doubtful; see the notes after them.", "values": {"electron_mass_mₑ": 4.1, "electron_masses_by_direction_mₑ": {"along c": 1.4, "along b": "over 50", "along a": "over 50"}, "electron_density_of_states_mass_mₑ": 7.0, "effective_density_of_conduction_states_at_300_K_per_cm3": 4.6e+20, "conduction_bottom_at": "zone-boundary point k = (0.5, 0, 0.5)", "distance_to_the_next_conduction_band_of_its_spin_eV": 0.01, "hole_mass_mₑ": 5.8, "hole_masses_by_direction_mₑ": {"along c": 2.0, "along a": "over 50", "along b": "over 50"}, "hole_density_of_states_mass_mₑ": 6.5, "effective_density_of_valence_states_at_300_K_per_cm3": 4.2e+20, "valence_top_at": "zone-boundary point k = (0.5, 0, 0)", "distance_to_the_next_valence_band_of_its_spin_eV": 0.01}, "structure": {"cell": {"a": 10.895, "b": 16.175, "c": 5.854}, "sites": [["Gd", "4g", 0.0821, 0.0975, 0], ["Gd", "4g", 0.179, 0.7755, 0], ["Gd", "4h", 0.1026, 0.2365, 0.5], ["Gd", "4h", 0.1134, 0.9209, 0.5], ["Mo", "4g", 0.0988, 0.4278, 0], ["Mo", "4h", 0.0938, 0.4335, 0.5], ["Mo", "8i", 0.1363, 0.5877, 0.2513], ["O", "4e", 0, 0, 0.2533], ["O", "4g", 0.0463, 0.6578, 0], ["O", "4g", 0.2334, 0.5203, 0], ["O", "4h", 0.0415, 0.6559, 0.5], ["O", "4h", 0.2339, 0.521, 0.5], ["O", "8i", 0.0343, 0.8267, 0.2514], ["O", "8i", 0.1928, 0.3609, 0.259], ["O", "8i", 0.2292, 0.174, 0.2383]], "relaxed_in": "r²SCAN+U (U = 2.7 eV on Mo)", "starting_structure": "a measured one from the Crystallography Open Database"}, "ground_state": {"method": "r²SCAN+U", "program": "dft", "energy_above_hull_meV_per_atom": 112, "magnetic_order": "antiferromagnetic"}, "notes_on_the_results": {"notes": ["Electrons, whose edge lies at the zone-boundary point k = (0.5, 0, 0.5): 1.37 mₑ along c, 250 along b and 1100 along a, with a harmonic mean of 4.07. Their density-of-states mass, with all bands and valleys, is 7.00 mₑ. At the edge's own wavevector, the next band of its spin lies 0.01 eV higher. Among the states within 0.1 eV of the edge, that vertical distance is no smaller.", "Holes, whose edge lies at the zone-boundary point k = (0.5, 0, 0): 1.98 mₑ along c, 110 along a and 170 along b, with a harmonic mean of 5.77. Their density-of-states mass, with all bands and valleys, is 6.50 mₑ. At the edge's own wavevector, the next band of its spin lies 0.02 eV lower. Among the states within 0.1 eV of the edge, that vertical distance falls to about 0.01 eV.", "HSE06 puts the conduction bottom near k = (0.33, 0, 0.2), so the electrons' masses may differ from these.", "The remaining notes are on the crystal's structure and ground state.", "The lowest calculated mixture of competing phases rests on the fitted energy of Mo, with which that metal's compounds are usually off by 0.1 eV for each of its atoms, and seldom by over 0.3. Alloys and other metal-rich compounds of Mo are left out in r²SCAN+U, and one of them might lower the mixture.", "In its magnetic order, a distortion shifts atoms by up to 0.04 Å, which is averaged out in the structure that is given.", "A U works against bonds between atoms of Mo or W, and favours moments in their place: in our tests with r²SCAN, it removed the pairs of MoO₂'s measured structure, and took the real La₂Mo₂O₇ from 9 to 67 meV per atom above the hull. Here such atoms have moments and lie near enough to bond, so those moments, the structure and any gap may be false, and the crystal may seem more stable than it is."], "on_the_method": {"known_error": "We have no test on magnets or on bands as narrow as its electrons' and holes', whose masses depend strongly on the functional and the U, and whose real carriers often hop as small polarons."}}, "run_times": {"this_property": ["r²SCAN+U single point with band energies, 12 runs (76 atoms, 40 k-points, spin-polarised): from 6.5 min (bands at 31 k-points) to 18 min (bands at 121 k-points) on 16 vCPUs (AMD EPYC), summing to 2.7 h.", "BoltzTraP2, band interpolation and Boltzmann transport (76 atoms, 18 bands, 494 irreducible k-points): 5 s on 4 vCPUs (AMD EPYC).", "Together these used 43 vCPU-hours."]}}